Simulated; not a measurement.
{"formula": "Mg14FeVO16", "space_group": "Pmmm", "property": "Bader charges", "method": {"name": "r²SCAN+U (U = 2.5 eV on Fe and 1 eV on V), with Bader's analysis of the density", "program": "our DFT code", "known_error": "In our tests on over 100 crystals, our DFT code's and VASP's mean charges of an element differed by 0.01 e in the median, and by about 0.3 e at most, in perchlorates, where our DFT code's match a calculation with all the electrons."}, "notes": ["Sites are numbered by element in the order of the structure's list, and are given only where an element's atoms differ by 0.05 e or more.", "A Bader charge is not an oxidation state: in a salt it's usually smaller, and in an alloy it also counts how the atoms share the space.", "Our own script averages the atoms' charges, and gives any maximum of the density on a bond between two like atoms of a non-metal or metalloid to those atoms.", "The remaining notes are on the crystal's structure and ground state.", "In our tests on oxides, the gap in r²SCAN with a U missed measured ones by 0.5 eV on average, and was about as often too wide as too narrow.", "r²SCAN+U can choose the wrong magnetic order, or give one to a crystal that really has none."], "caution": "The crystal's structure or ground state is in some doubt; see the notes after the results.", "structure": {"cell": {"a": 4.234, "b": 8.413, "c": 8.465}, "sites": [["Mg", "1a", 0, 0, 0], ["Mg", "1e", 0, 0.5, 0], ["Mg", "2o", 0.5, 0.2495, 0], ["Mg", "2p", 0.5, 0.249, 0.5], ["Mg", "2s", 0.5, 0, 0.2504], ["Mg", "2t", 0.5, 0.5, 0.249], ["Mg", "4u", 0, 0.2491, 0.248], ["Fe", "1c", 0, 0, 0.5], ["V", "1g", 0, 0.5, 0.5], ["O", "1b", 0.5, 0, 0], ["O", "1d", 0.5, 0, 0.5], ["O", "1f", 0.5, 0.5, 0], ["O", "1h", 0.5, 0.5, 0.5], ["O", "2m", 0, 0.251, 0], ["O", "2n", 0, 0.2468, 0.5], ["O", "2q", 0, 0, 0.242], ["O", "2r", 0, 0.5, 0.2457], ["O", "4v", 0.5, 0.2504, 0.251]], "relaxed_in": "r²SCAN+U (U = 2.5 eV on Fe and 1 eV on V)", "starting_structure": "a calculated one from the Materials Project"}, "values": {"mean_charges_e": {"Mg": 1.74, "Fe": 1.39, "V": 1.46, "O": -1.7}, "charges_of_unlike_sites_e": {"O1": -1.74, "O2": -1.63, "O3": -1.74, "O4": -1.65, "O5": -1.74, "O6": -1.64, "O7": -1.69, "O8": -1.7, "O9": -1.74}, "mean_basin_volumes_Å3": {"Mg": 4.5, "Fe": 8.8, "V": 9.3, "O": 13.8}}, "ground_state": {"method": "r²SCAN+U", "program": "our DFT code", "energy_above_hull_meV_per_atom": 31, "magnetic_order": "antiferromagnetic"}, "notes_on_the_results": {"notes": ["The remaining notes are on the crystal's structure and ground state.", "The lowest calculated mixture of competing phases rests on the fitted energy of Fe, with which that metal's compounds are usually off by 0.1 eV for each of its atoms, and seldom by over 0.3. Alloys and other metal-rich compounds of Fe are left out in r²SCAN+U, and one of them might lower the mixture."]}, "run_times": {"this_property": ["Our DFT code, r²SCAN+U single point with Bader charges (64 atoms, 96 k-points, spin-polarised): 82 s on 16 vCPUs (AMD EPYC)."]}}